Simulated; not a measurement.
{"title": "Selective deposition: a molecule's loss from a full layer of Si(nPr)(OMe)₃ [trimethoxy(propyl)silane] on bare Pt(111), by H₂O [water]", "notation": "A star marks what is bound to the surface. Where an atom or a bond is called the face's, it may be the layer's.", "scope": "Only a few sorts of loss were searched, and “the by-product” is whatever leaves the layer. The co-reactant has to react within the layer. Any that splits elsewhere on the metal and diffuses in is left out. No other isomer of what leaves was searched.", "series": [{"series": "Selective deposition: a molecule's loss from a layer of Si(nPr)(OMe)₃ [trimethoxy(propyl)silane] on each surface, by H₂O [water]", "what_changes": "the surface"}, {"series": "Selective deposition: a molecule's loss from a layer of each inhibitor on bare Pt(111), by H₂O [water]", "what_changes": "the inhibitor"}, {"series": "Selective deposition: a molecule's loss from a layer of Si(nPr)(OMe)₃ [trimethoxy(propyl)silane] on bare Pt(111), by each co-reactant", "what_changes": "the co-reactant"}], "method": {"slab": "The slab was cut from the bulk crystal, with 4 atomic layers. The lowest 2 are held at the bulk's places. Its pattern was then repeated in a wider cell. It carries a layer of SiC₆H₁₅O₃ from Si(nPr)(OMe)₃, held by C–Pt bonds (Si(nPr)(OMe)₃ → SiC₆H₁₅O₃* + ½ H₂), with 3 in the cell, or 1.8 per nm². Learned potentials proposed that packing, and it's full by our own criterion. For each sort of loss up to three molecules were tried, from the half that the potential finds better held (or the nearest pairs, for a disulfide), and the easiest is given. A weaker one may go sooner, and the last ones later. For this record DFT relaxed all but the 50 held atoms of the slab's 175 (Pt₁₀₀Si₃C₁₈H₄₅O₉), in a periodic cell of 13.88 by 13.88 Å at 120° (1.67 nm²) that is 30 Å high.", "dft": "Plane-wave PAW DFT, with a cutoff of 570 eV (around which the plane waves fade out), a 2×2 mesh of k-points shifted from Γ by 0.5 and 0.5 of a step, Gaussian smearing of 0.2 eV and a dipole correction. Each gas is one molecule in a box, at the same cutoff. Structures were converged on r²SCAN+rVV10's own forces, to 0.03 eV/Å unless a doubt says otherwise, by our optimiser, in which a learned potential only chooses the next point. Each energy is then a single point with a search for lower electronic states, magnetic ones included. The values in optB88-vdW, rev-vdW-DF2 and RPBE are such single points on r²SCAN+rVV10's structures, and not those methods' own minima or saddles. RPBE has no dispersion term, so can put a state that dispersion binds, as it does a large adsorbed molecule, far too high.", "search_for_poses": "The bound state is the lowest unreacted one that the searches for reactions met, so only places near the reacting sites were tried.", "search_for_reactions": "The sorts of reaction were chosen by rule, from the molecule's groups and the face's sites. Each was searched with the potential PET-MAD (PET-MAD-S 1.6, learned from r²SCAN without spin), with D3(BJ) added, from many docked starts at a few sites of each kind, by climbing from half-made bonds and by driving them. DFT followed the likeliest paths of the likeliest sorts, going by their tops and by how firmly their products are held. A product is its own path's, and a lower one may lie at another site. A saddle has a negative curvature in DFT, and was followed down on both sides. No barrier was searched for between the gas, the bound state and a path's own start. A lower path, or another reaction altogether, may exist.", "warnings": "The optimiser's points go through the program's interface for dynamics, which can warn of a trajectory's energy whenever the search jumps to an unrelated structure. A real change of electronic state at a given structure shows against its single point, and is then listed as a doubt.", "states": "All of these are r²SCAN+rVV10's, unless a key names another method. An atom's number is its place in the cell, and a bonded neighbour is any atom within about 1.3 times the sum of the covalent radii, which at a saddle can be a mere contact. Energies count from the surface before the step, with any arriving gas far away. An imaginary wavenumber is from DFT's curvature along a direction that the optimiser's model gave, so its size is a lower limit. Where a molecule has no bound empty level, its LUMO is a state of its box. A d band's centre is taken from 10 eV below the Fermi level to 5 eV above. The dipole is the whole cell's, and is positive where its positive end is on top. Lists of vibrations hold the other atoms still, and so can give a smaller imaginary one. Positions are those of the molecule and the atoms that hold it, with the vacuum along +z."}, "known_errors": ["This method's transition states missed our check against measurements: r²SCAN+rVV10 put 18 of 19, mostly of small molecules on silicon and metals, lower against the gas than experiments do, and was off by 0.38 eV on average (76% of their mean size, or 3.7 decades in a rate at 250 °C), and rev-vdW-DF2 by 0.30 eV (59%). A second check judged r²SCAN+rVV10's mean errors by pass marks that we fixed beforehand. Its measurements are mostly of small molecules, and its desorptions mostly of weakly bound ones, near 200 K. The 55 free-energy barriers to desorption from metals were 22% off, mostly too high, which passes, but is no better than guessing one value for all (rev-vdW-DF2 was 30% off, mostly too low, and misses). Without Au and Ag r²SCAN+rVV10's error is 32%, which would miss. The 31 on bare oxides and graphite were 18% off, which passes (rev-vdW-DF2 was 29% off, and misses). The 20 prefactors of desorption were 1.5 decades off, mostly too high, which only just passes, but is no better than guessing one value for all. The 16 free-energy barriers to a first reaction on metals were 26% off, mostly too low, which misses (rev-vdW-DF2 was 26% off, mostly too low, and misses). The 14 free-energy barriers to a layer's decomposition on metals were 51% off, mostly too high, which misses, and is no better than guessing one value for all (rev-vdW-DF2 was 50% off, and misses). The worst was four times too high, in a perfect layer that left its fragments no free site, and 3 more layers gave no value. The 10 chances that a precursor reacts at a collision were 4.2 decades off, too high in 8, which misses, and is no better than guessing one value for all (rev-vdW-DF2 was 4.0 decades off, too high in 8, and misses). About half of those references are our estimates from the dose that saturates a face, whereas the calculation is for its best site. The 12 chances that H₂ or CH₄ reacts at a collision with a metal were 1.6 decades off, too high in 12, which passes (rev-vdW-DF2 was 1.0 decades off, too high in 10, and passes). The 43 full layers' densities were 27% off, which misses. On metals the outcome was right for 42 of 43 molecules that react on heating, and 18 of 27 that leave whole, which misses. Another 5 of its slowest cases hadn't ended. No rate was checked for a precursor of Mo, Ru or Hf, on a native oxide, or for any precursor on a layer.", "Outside the rates, energies are electronic ones, extrapolated to no smearing, with no zero-point, thermal or entropy terms and no spin–orbit coupling. They hold for this slab and coverage, and the slab's size wasn't varied for this case.", "The layer is one small, perfect patch, and its neighbours' rearranging adds noise to every energy. A molecule beside a gap, a step or an earlier loss may go much sooner. One that has made further bonds to the face or to its neighbours, which this layer leaves out, may go much later.", "These are calculated steps on ideal slabs, and no forecast of whether or where a film grows, even where the methods agree. A rule that we built on such steps called 22 of 50 published cases of selective deposition rightly (44%), where always saying “no selectivity” gets 25."], "doubts": ["Some of these results are doubtful; see the notes after them."], "binding": {"value": {"quantity": "adsorption energy, which is negative where it binds. With its sign turned it's the barrier to desorption, if none lies in the way of adsorption", "eV": {"r²SCAN+rVV10": -0.62, "optB88-vdW": -0.53, "rev-vdW-DF2": -0.47, "RPBE": 0.22}, "agreement": "The slab's 3 methods with dispersion agree on the sign, and span 0.15 eV, or 24% of r²SCAN+rVV10's value. RPBE, without dispersion, has the opposite sign to r²SCAN+rVV10."}, "held_by": "2 hydrogen bonds between its H and the face's O", "shortest_distances_Å": {"its H to the face's O": 1.98}, "states": {"the surface alone": {"bonded_neighbours_Å": {"Pt94": "9 Pt at 2.75 to 2.80", "O167": "C166 1.42, Si151 1.64"}, "bader_charges_e": {"Pt94": -0.07, "O167": -1.4}, "work_function_eV": 3.72, "d_band_centres_from_the_fermi_level_eV": {"Pt94": -2.47}, "dipole_e_Å": 1.94}, "the free molecule": {"bonded_neighbours_Å": {"O176": "H177 0.96, H178 0.96", "H177": "O176 0.96", "H178": "O176 0.96"}, "bader_charges_e": {"O176": -1.14, "H177": 0.57, "H178": 0.57}, "homo_lumo_gap_eV": {"r²SCAN+rVV10": 7.22}}, "the bound molecule": {"bonded_neighbours_Å": {"Pt94": "9 Pt at 2.75 to 2.82", "O167": "C166 1.43, Si151 1.65", "O176": "H177 0.97, H178 0.97", "H177": "O176 0.97", "H178": "O176 0.97"}, "bader_charges_e": {"Pt94": -0.09, "O167": -1.4, "O176": -1.2, "H177": 0.58, "H178": 0.6, "sum over the atoms from the gas": -0.02}, "work_function_eV": 3.86, "dipole_e_Å": 1.81}}, "vibrations": {"method": "r²SCAN+rVV10, harmonic, with imaginary wavenumbers written as negative", "moving_atoms": "H2O2", "zero_point_energy_less_the_reactants_eV": 0.08, "wavenumbers_per_cm": [3720, 3641, 1588, 881, 575, 561, 457, 349, 289, 176, 155, 112]}, "positions_Å": "Pt94 -1.39 4.00 12.77; Si151 -2.78 -0.08 15.88; C166 -3.76 2.40 16.21; O167 -2.74 1.55 15.66; O176 -0.99 3.75 16.09; H177 -0.53 4.22 15.38; H178 -1.33 2.95 15.66"}, "reactions": [{"sort": "the group's replacement by the co-reactant", "equation": "C₆H₁₅O₃Si* + H₂O → Si(nPr)(OMe)₃ + OH*", "reacting_bonds": {"where_the_path's_search_began": "at a Pt atom bonded to one C and nine Pt, for the second molecule that was tried", "bonds_to_form": ["H177–C104"], "bonds_to_break": ["O176–H177"], "pairs_that_the_search_drew_together": ["O176–Pt90"], "bonds_free_to_break_or_stay": ["C104–Pt90"]}, "outcome": "Two saddles were found on the path.", "values": [{"quantity": "barrier, from the bound molecule to the highest saddle", "eV": {"r²SCAN+rVV10": 1.65, "optB88-vdW": 1.68, "rev-vdW-DF2": 1.61, "RPBE": 1.69}, "agreement": "The slab's 3 methods with dispersion span 0.07 eV, or 4% of r²SCAN+rVV10's value."}, {"quantity": "energy of the highest saddle, from the reactants apart", "eV": {"r²SCAN+rVV10": 1.03, "optB88-vdW": 1.16, "rev-vdW-DF2": 1.14, "RPBE": 1.91}, "agreement": "The slab's 3 methods with dispersion agree on the sign, and span 0.13 eV, or 13% of r²SCAN+rVV10's value. RPBE, without dispersion, has the same sign as r²SCAN+rVV10."}, {"quantity": "reaction energy with all the products on the surface, from the reactants apart", "eV": {"r²SCAN+rVV10": 0.28, "optB88-vdW": 0.2, "rev-vdW-DF2": 0.31, "RPBE": 0.53}, "agreement": "The slab's 3 methods with dispersion agree on the sign, and span 0.11 eV, or 39% of r²SCAN+rVV10's value. RPBE, without dispersion, has the same sign as r²SCAN+rVV10."}, {"quantity": "reaction energy with the by-product in the gas, from the reactants apart", "eV": {"r²SCAN+rVV10": 1.64, "optB88-vdW": 1.62, "rev-vdW-DF2": 1.39, "RPBE": -0.51}, "agreement": "The slab's 3 methods with dispersion agree on the sign, and span 0.25 eV, or 15% of r²SCAN+rVV10's value. RPBE, without dispersion, has the opposite sign to r²SCAN+rVV10."}, {"quantity": "desorption energy of the by-product, which includes the surface's relaxation afterwards, with no barrier searched for", "eV": {"r²SCAN+rVV10": 1.36, "optB88-vdW": 1.42, "rev-vdW-DF2": 1.08, "RPBE": -1.04}, "agreement": "The slab's 3 methods with dispersion agree on the sign, and span 0.34 eV, or 25% of r²SCAN+rVV10's value. RPBE, without dispersion, has the opposite sign to r²SCAN+rVV10."}], "notes": ["Where two minima follow each other on the path, the saddle between them wasn't located. They can differ in conformation or in bonding."], "states": [{"state": "the path's start", "is": "a minimum", "energy_eV": -0.42, "lengths_Å": {"H177–C104": 2.8, "O176–H177": 0.98, "O176–Pt90": 3.83, "C104–Pt90": 2.1}, "other_bonds_since_the_reactants": "Pt94–O176 formed"}, {"state": "saddle 1", "is": "a saddle", "energy_eV": 1.03, "lengths_Å": {"H177–C104": 2.18, "O176–H177": 1.48, "O176–Pt90": 3.27, "C104–Pt90": 2.12}, "angles_deg": {"O176–H177–C104": 109, "Pt90–C104–H177": 51}, "imaginary_wavenumber_per_cm": 1150, "bonded_neighbours_Å": {"Pt90": "H177 1.84, C104 2.12, 9 Pt at 2.77 to 3.04", "C104": "H110 1.09, C103 1.53, Si101 1.85, Pt90 2.12", "O176": "H178 0.97, Pt94 2.10", "H177": "Pt94 1.83, Pt90 1.84"}, "bader_charges_e": {"Pt90": 0.02, "C104": -0.85, "O176": -1.02, "H177": 0.25}, "work_function_eV": 3.72, "dipole_e_Å": 1.94, "other_bonds_since_the_reactants": "Pt94–O176 and Pt94–H177 formed"}, {"state": "intermediate 1", "is": "a minimum", "energy_eV": 0.35, "lengths_Å": {"H177–C104": 2.36, "O176–H177": 2.46, "O176–Pt90": 3.69, "C104–Pt90": 2.1}, "other_bonds_since_the_reactants": "Pt89–H177, Pt90–H177, Pt94–O176 and Pt94–H177 formed"}, {"state": "intermediate 2", "is": "a minimum", "energy_eV": 0.16, "lengths_Å": {"H177–C104": 2.52, "O176–H177": 4.91, "O176–Pt90": 3.6, "C104–Pt90": 2.1}, "other_bonds_since_the_reactants": "Pt86–H177, Pt90–H177, Pt94–O176 and Pt100–H177 formed"}, {"state": "saddle 2", "is": "a saddle", "energy_eV": 0.75, "lengths_Å": {"H177–C104": 1.51, "O176–H177": 4.18, "O176–Pt90": 3.55, "C104–Pt90": 2.25}, "angles_deg": {"O176–H177–C104": 34, "Pt90–C104–H177": 48}, "imaginary_wavenumber_per_cm": 979, "bonded_neighbours_Å": {"Pt90": "H177 1.68, C104 2.25, 9 Pt at 2.77 to 2.88", "C104": "H110 1.10, C103 1.53, Si101 1.86, Pt90 2.25", "O176": "H178 0.97, Pt94 2.01", "H177": "Pt90 1.68"}, "bader_charges_e": {"Pt90": 0.05, "C104": -0.92, "O176": -1.04, "H177": 0.09}, "work_function_eV": 3.79, "dipole_e_Å": 1.87, "other_bonds_since_the_reactants": "Pt94–O176 formed"}, {"state": "the path's end", "is": "a minimum", "energy_eV": 0.28, "lengths_Å": {"H177–C104": 1.12, "O176–H177": 3.65, "O176–Pt90": 3.65, "C104–Pt90": 2.97}, "bonded_neighbours_Å": {"Pt90": "9 Pt at 2.75 to 2.81", "C104": "H110 1.10, H177 1.12, C103 1.53, Si101 1.85", "O176": "H178 0.97, Pt94 1.99", "H177": "C104 1.12"}, "bader_charges_e": {"Pt90": -0.02, "C104": -0.8, "O176": -1.02, "H177": 0.0}, "work_function_eV": 4.24, "dipole_e_Å": 1.46, "other_bonds_since_the_reactants": "Pt94–O176 formed"}, {"state": "the surface after the step", "is": "a minimum", "lengths_Å": {"O176–Pt90": 3.54}, "bonded_neighbours_Å": {"Pt90": "9 Pt at 2.74 to 2.80", "O176": "H178 0.97, Pt94 1.98"}, "bader_charges_e": {"Pt90": -0.04, "O176": -0.98}, "work_function_eV": 4.08, "dipole_e_Å": 1.61, "other_bonds_since_the_reactants": "Pt94–O176 formed"}, {"state": "the leaving gas", "is": "a molecule of SiC₆H₁₆O₃", "lengths_Å": {"H177–C104": 1.1}, "bonded_neighbours_Å": {"C104": "H110 1.10, H177 1.10, C103 1.54, Si101 1.85", "H177": "C104 1.10"}, "bader_charges_e": {"C104": -0.73, "H177": 0.0}, "homo_lumo_gap_eV": {"r²SCAN+rVV10": 6.43}}], "vibrations_at_its_top": {"method": "r²SCAN+rVV10, harmonic, with imaginary wavenumbers written as negative", "moving_atoms": "C6H17O5PtSi", "zero_point_energy_less_the_reactants_eV": -0.08, "wavenumbers_per_cm": [3585, 3098, 3096, 3091, 3085, 3071, 3060, 3049, 3046, 3011, 2992, 2981, 2980, 2957, 2912, 2886, 1499, 1493, 1492, 1482, 1480, 1477, 1467, 1466, 1459, 1456, 1454, 1432, 1383, 1351, 1311, 1278, 1208, 1198, 1195, 1187, 1177, 1173, 1171, 1101, 1099, 1086, 1081, 1054, 1039, 1002, 964, 887, 876, 799, 794, 784, 752, 725, 625, 580, 535, 476, 435, 406, 393, 365, 335, 329, 316, 255, 244, 239, 236, 210, 207, 190, 167, 151, 143, 134, 134, 126, 110, 108, 104, 100, 95, 90, 83, 76, 68, 52, 44, -1153]}, "positions_Å": {"saddle 1": "Pt90 -2.81 6.36 13.16; Pt94 -1.29 3.92 12.79; Si101 -1.40 7.46 15.80; C102 -4.47 8.41 16.17; C103 -4.25 6.93 15.89; C104 -2.91 6.54 15.27; H105 -5.47 8.57 16.60; H106 -3.74 8.79 16.89; H107 -4.41 9.00 15.25; H108 -4.33 6.38 16.84; H109 -5.07 6.55 15.27; H110 -2.70 5.52 15.61; C111 -1.41 6.36 18.23; O112 -1.30 7.54 17.44; H113 -2.46 6.14 18.45; H114 -0.88 6.53 19.17; H115 -0.97 5.50 17.72; C116 1.20 6.67 15.89; O117 -0.08 6.62 15.26; H118 1.83 7.42 15.40; H119 1.10 6.90 16.96; H120 1.67 5.69 15.76; C121 -1.63 10.23 15.93; O122 -1.23 9.01 15.31; H123 -0.96 11.02 15.59; H124 -2.65 10.49 15.62; H125 -1.59 10.13 17.02; O176 -1.41 3.96 14.89; H177 -2.22 4.87 14.05; H178 -1.86 3.12 15.05", "the surface after the step": "Pt90 -2.79 6.44 12.79; Pt94 -1.39 4.05 12.87; O176 -1.31 3.97 14.85; H178 -1.56 3.06 15.06"}}], "rates": {"about": "Rates are by transition-state theory, from each named method's energies on r²SCAN+rVV10's structures, with a value for each temperature. The spread is the range of the methods' logarithms. rev-vdW-DF2 and optB88-vdW are close kin, so their agreement shows little. Gases are ideal, with their translation, rigid rotation, symmetry number and spin. Calculated vibrations are r²SCAN+rVV10's harmonic ones, of the whole molecule and of the surface's light atoms that it engages. A small imaginary one counts as real, and any under 50 cm⁻¹ is raised to that. Every site is taken to cover 0.2 nm², to match the calculated one, to ignore its neighbours and to trap each molecule that strikes it while it's empty. Desorption follows from that by detailed balance. “At once” marks a constant over kT/h, about 10¹³ s⁻¹, where this theory fails and no spread is given. A reaction's rate is how fast an unreacted site is converted for good, if that were its only reaction. A layer's group that leaves as a molecule counts as lost only once it's in the gas. The rate includes the wait for a molecule, so it can't exceed the collisions, and methods that all reach that limit may still differ on the barrier. Tunnelling, other conformers and a weakly bound molecule's free gliding are left out, so the spread isn't the whole error. These are single steps on an ideal face, and not rates of growth.", "celsius": [150, 250, 350, 450], "gas_pressure_Pa": 10, "log10_collisions_with_a_site_per_second": [4.8, 4.7, 4.7, 4.7], "the_whole_molecule": {"vibrations": "calculated", "entropy_of_adsorption_J_per_mol_K_at_250_C_and_1_bar": -137, "desorption": {"log10_prefactor_per_second_at_250_C": 15.7, "arrhenius_activation_energy_eV_at_250_C": {"r²SCAN+rVV10": 0.51, "rev-vdW-DF2": 0.36, "optB88-vdW": 0.42}, "log10_rate_constant_per_second": {"r²SCAN+rVV10": [9.6, 10.8, 11.5, 12.1], "rev-vdW-DF2": [11.4, 12.2, 12.7, 13.1], "optB88-vdW": [10.7, 11.6, 12.3, 12.7], "spread": [1.8, 1.4, 1.2, 1.0]}}, "log10_share_of_sites_taken_if_it_did_not_react": {"r²SCAN+rVV10": [-4.8, -6.0, -6.8, -7.4], "rev-vdW-DF2": [-6.6, -7.5, -8.1, -8.5], "optB88-vdW": [-5.9, -6.9, -7.6, -8.0], "spread": [1.8, 1.5, 1.3, 1.1]}}, "reactions": [{"equation": "C₆H₁₅O₃Si* + H₂O → Si(nPr)(OMe)₃ + OH*", "vibrations": "calculated", "over_its_transition_state_from_the_bound_molecule": {"log10_prefactor_per_second_at_250_C": 12.2, "arrhenius_activation_energy_eV_at_250_C": {"r²SCAN+rVV10": 1.48, "rev-vdW-DF2": 1.44, "optB88-vdW": 1.52}, "log10_rate_constant_per_second": {"r²SCAN+rVV10": [-5.5, -2.1, 0.2, 1.9], "rev-vdW-DF2": [-5.0, -1.7, 0.5, 2.1], "optB88-vdW": [-5.9, -2.4, -0.1, 1.6], "spread": [0.9, 0.7, 0.6, 0.5]}}, "log10_reverse_rate_constant_per_second": {"r²SCAN+rVV10": [4.2, 5.6, 6.5, 7.2], "rev-vdW-DF2": [3.3, 4.9, 6.0, 6.7], "optB88-vdW": [1.8, 3.6, 4.9, 5.8], "spread": [2.4, 2.0, 1.6, 1.4]}, "desorption_of_its_by_product": {"log10_prefactor_per_second_at_250_C": 19.0, "arrhenius_activation_energy_eV_at_250_C": {"r²SCAN+rVV10": 1.31, "rev-vdW-DF2": 1.02, "optB88-vdW": 1.37}, "log10_rate_constant_per_second": {"r²SCAN+rVV10": [3.4, 6.4, 8.5, 9.9], "rev-vdW-DF2": [6.8, 9.2, 10.7, 11.9], "optB88-vdW": [2.7, 5.8, 7.9, 9.4], "spread": [4.1, 3.4, 2.8, 2.5]}}, "log10_chance_that_a_colliding_molecule_reacts_before_it_leaves": {"r²SCAN+rVV10": [-15.9, -12.9, -11.4, -10.2], "rev-vdW-DF2": [-16.4, -13.9, -12.2, -11.0], "optB88-vdW": [-16.6, -14.1, -12.4, -11.1], "spread": [0.7, 1.2, 1.0, 0.9]}, "log10_rate_per_site_per_second": {"r²SCAN+rVV10": [-11.1, -8.2, -6.7, -5.6], "rev-vdW-DF2": [-11.6, -9.2, -7.5, -6.3], "optB88-vdW": [-11.8, -9.3, -7.7, -6.4], "spread": [0.7, 1.1, 1.0, 0.8]}}]}, "notes_on_the_results": {"doubts": ["The layer is crowded, in that its weakest molecule gains 0.3 eV less than a lone one in r²SCAN+rVV10. Any one molecule's loss can relieve that, so a fast loss may only thin the layer."]}, "run_times": ["r²SCAN+rVV10 relaxation, with the learned potential PET-MAD choosing the steps, 6 runs (152 to 178 atoms): 472 to 1,423 s each on 16 vCPUs (AMD EPYC, Intel Xeon).", "a run of the DFT code that needed more memory, 3 runs (175 to 178 atoms): 1,122 to 3,525 s each on 16 vCPUs (AMD EPYC).", "r²SCAN+rVV10 single point, with a search for lower electronic states, 2 runs (175 to 178 atoms): 1,309 to 3,618 s each on 32 vCPUs (AMD EPYC, Intel Xeon).", "r²SCAN+rVV10 relaxation of a molecule in the DFT code, with the learned potential PET-MAD choosing the steps, 2 runs (3 to 26 atoms): 14 to 101 s each on 8 vCPUs (AMD EPYC, Intel Xeon).", "r²SCAN+rVV10 single point of a molecule in the DFT code, with a search for lower electronic states, 2 runs (3 to 26 atoms): 15 to 79 s each on 8 vCPUs (AMD EPYC, Intel Xeon).", "search for the step's paths with the learned potential PET-MAD and D3(BJ) (178 atoms): 8,300 s on 32 vCPUs (AMD EPYC).", "r²SCAN+rVV10 search for saddles and their ends in the DFT code, with the learned potential PET-MAD choosing the steps (178 atoms): 20,250 s on 16 vCPUs (Intel Xeon).", "r²SCAN+rVV10 single point, with a search for lower electronic states, 10 runs (152 to 178 atoms): 2,525 to 5,051 s each on 16 vCPUs (AMD EPYC, Intel Xeon).", "anneals by molecular dynamics, and relaxations with a learned potential, and not DFT (152 atoms): 34 s on one shared H100.", "rev-vdW-DF2 single point of a molecule in the DFT code, with a search for lower electronic states, 2 runs (3 to 26 atoms): 12 to 83 s each on 8 vCPUs (AMD EPYC, Intel Xeon).", "optB88-vdW single point of a molecule in the DFT code, with a search for lower electronic states, 2 runs (3 to 26 atoms): 11 to 83 s each on 8 vCPUs (AMD EPYC, Intel Xeon).", "RPBE single point of a molecule in the DFT code, with a search for lower electronic states, 2 runs (3 to 26 atoms): 7 to 54 s each on 8 vCPUs (AMD EPYC, Intel Xeon).", "rev-vdW-DF2 single point, with a search for lower electronic states (175 atoms): 2,737 s on 16 vCPUs (Intel Xeon).", "optB88-vdW single point, with a search for lower electronic states (175 atoms): 3,328 s on 16 vCPUs (Intel Xeon).", "RPBE single point, with a search for lower electronic states (175 atoms): 1,116 s on 16 vCPUs (AMD EPYC).", "rev-vdW-DF2 single points on 5 structures in the DFT code, with a search for lower electronic states (178 atoms): 2,492 s on 32 vCPUs (AMD EPYC).", "optB88-vdW single points on 5 structures in the DFT code, with a search for lower electronic states (178 atoms): 17,145 s on 16 vCPUs (Intel Xeon).", "RPBE single points on 5 structures in the DFT code, with a search for lower electronic states (178 atoms): 10,271 s on 16 vCPUs (Intel Xeon).", "r²SCAN+rVV10 force constants by finite differences in the DFT code, 13 runs (152 to 178 atoms): 1,022 to 18,279 s each on 16 vCPUs (AMD EPYC, Intel Xeon).", "r²SCAN+rVV10 force constants by finite differences in the DFT code, 2 runs (3 to 26 atoms): 36 to 1,517 s each on 8 vCPUs (AMD EPYC)."]}